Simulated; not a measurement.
{"formula": "IrAs3", "space_group": "Im-3", "property": "point defect", "of": {"defect": "O on As's site"}, "method": {"name": "r²SCAN supercell at one k-point, searched from several starting structures in PBEsol, corrected for its size, and set against HSE06's band edges", "program": "VASP 6.6.1, with our DFT code for the band edges and the permittivity, and pydefect 0.10.1 for the correction", "known_error": "Twenty donors' levels were 0.15 eV from measured ones on average, but the seven deeper than 0.1 eV were 0.4 off and the worst 1.4; formation energies were 0.5 eV off for Schottky and Frenkel pairs, nearly all in halides, and a like calculation of neutral oxygen vacancies was 0.8 eV off."}, "notes": ["Charges from +1 to −3 were calculated, in a supercell of 64 atoms whose images lie 12.0 Å apart. There, at one mean-value k-point, away from Γ, VASP relaxed 21 defect structures with PBEsol, and then, with r²SCAN, the best at each charge that the defect held. A relaxation stops, often at its first step in the second functional, once it is predicted to gain under 4 meV more in the first or 8 meV in the second, and that gain is counted. One that runs out of steps may have up to 50 meV left. The size correction (after Kumagai and Oba) uses a static permittivity of 18.9, from our DFT code's perturbation theory with r²SCAN. That functional gives this crystal a direct gap of only 0.39 eV, so the permittivity is a rough one, from a coarse k-mesh that avoids the points of high symmetry.", "O₂ is taken as no richer than at 1000 K and 1 bar, and all else is at 0 K."], "caution": "Some of these results are doubtful; see the notes after them.", "values": {"host_band_gap_eV": 0.75, "stable_charges": [0, -1], "transition_levels": [{"charges": "0/-1", "above_valence_band_eV": 0.0, "below_conduction_band_eV": 0.75}], "formation_energy_with_fermi_level_at_valence_band_top_eV": {"+1": 2.86, "0": 2.4, "-1": 2.41, "-2": 3.3, "-3": 4.38}, "formation_energy_with_fermi_level_in_mid_gap_eV": 2.03, "growth_for_these_energies": {"favours_the_defect": "most", "chemical_potentials_from_elements_at_0_K_eV": {"O": -1.9, "As": -0.32}, "in_equilibrium_with": ["solid IrAs₂ from the Materials Project", "solid As₂O₃ from the Materials Project"]}, "unpaired_electrons": {"0": 1, "-1": 0}}, "structure": {"cell": {"a": 8.514}, "sites": [["Ir", "8c", 0.25, 0.25, 0.25], ["As", "24g", 0, 0.1451, 0.3479]], "relaxed_in": "r²SCAN", "starting_structure": "a measured one from the Crystallography Open Database"}, "ground_state": {"method": "r²SCAN", "program": "our DFT code", "energy_above_hull_meV_per_atom": 0, "magnetic_order": "none"}, "notes_on_the_results": {"notes": ["Aligned by the mean electrostatic potential, HSE06's valence-band top lies 0.13 eV below r²SCAN's, and its conduction-band bottom 0.25 eV above r²SCAN's, whose gap is 0.37 eV with the supercell's settings. These values leave out spin–orbit coupling, which widens the ground state's gap by 0.03 eV. Unless it is said below, a deep level stays put while those edges move, so its depth changes by that edge's shift.", "No positive state was found to be stable in the gap (though the crossing (+1/0) lies only 0.45 eV inside the valence band).", "At a charge of 0, with one unpaired electron and 46% of the atoms' spin on one As, it has 1 As at 1.84 Å and 2 Ir at 2.39 to 2.47 Å, where As had 2 Ir at 2.45 Å and 2 As at 2.47 to 2.59 Å (of which 1 As is now 3.58 Å away), and lies 0.6 Å off the site. At a charge of −1, it has 1 As at 1.85 Å and 2 Ir at 2.39 to 2.45 Å, where As had 2 Ir at 2.45 Å and 2 As at 2.47 to 2.59 Å (of which 1 As is now 4.24 Å away), and lies 0.6 Å off the site, and one As atom has moved 1.1 Å away from the defect's site.", "At a charge of −2 and −3, where it isn't stable, the last carriers may be the band's own, which only so small a cell holds near the defect. Only the nearest neighbours are listed, so longer bonds may be left out.", "The remaining notes are on the crystal's structure and ground state.", "In r²SCAN, a gap as narrow as this crystal's is often half the real one, or less."]}, "run_times": {"this_property": ["Our DFT code, r²SCAN single point (16 atoms, 3×3×3 k-mesh): 6 s on 4 vCPUs (AMD EPYC).", "Our DFT code, HSE06 single point (16 atoms, 4×4×4 k-mesh): 39 s on 16 vCPUs (AMD EPYC).", "Our DFT code, r²SCAN single point with band energies (16 atoms, 4×4×4 k-mesh, bands at 4 k-points): 13 s on 4 vCPUs (AMD EPYC).", "Our DFT code, r²SCAN DFPT permittivity and Born charges with their ground state (16 atoms, 3×3×3 k-mesh): 4.1 min on 16 vCPUs (AMD EPYC).", "Our DFT code, r²SCAN DFPT Γ-point phonons with their ground state (16 atoms, 3×3×3 k-mesh): 8.6 min on 16 vCPUs (AMD EPYC).", "pydefect, finite-size charge corrections, 22 runs: 2 to 3 s each on 4 vCPUs, summing to 45 s.", "Its runs, timed or not, include those on the perfect crystal, and any on an element, but not those behind its hull of competing phases."]}}